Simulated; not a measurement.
{"formula": "MgZnMnF6", "space_group": "P-31c", "property": "relaxed structure and formation energy", "method": {"name": "r²SCAN+U (U = 1.7 eV on Mn)", "program": "dft", "known_error": "On oxides and halides with a U in our tests, it missed measured formation enthalpies by 0.03 eV per atom and volumes by 1% on average. Its competing phases and elements may have used one too. Put on one zero, their energies agreed within 0.13 meV per atom in nine of ten, but about one magnetic run in fifty ended in another state."}, "notes": ["A learned potential took the relaxation's first steps, and DFT finished it. No distortion of lower symmetry was looked for, except any that an order of spins or orbitals brings, so the crystal may be unstable against one.", "The hull is built from a list of measured and predicted phases of these elements, in the same method. Most of those were relaxed by a learned potential and then loosely by DFT, which in a few left the potential's cell as it was.", "The energies of the metals with a U, and of O₂, F₂ and Cl₂, each have a shift that is fitted to measured formation enthalpies.", "In our tests on fluorides of Cr and Co, the method favoured the metal's higher valence by about 0.2 eV per metal atom, which bears on the energy above the hull.", "Through its 6 F, Mg shares edges with 3 Zn, and corners with 6 Mn. Through its 6 F, Zn shares edges with 3 Mg, and corners with 6 Mn. Through its 6 F, Mn shares corners with 6 Mg and 6 Zn.", "The formation energy is relative to hcp Mg, hcp Zn, Mn's fitted energy and F₂'s fitted energy.", "Our list of phases has no other structure of this formula, so none was compared.", "In our tests on five chlorides and bromides, the gap in r²SCAN with a U was up to 1.5 eV too narrow. We have tested no fluoride, whose gap may be several eV too narrow.", "r²SCAN+U can choose the wrong magnetic order, or give one to a crystal that really has none."], "caution": "Some of these results are doubtful; see the notes after them.", "values": {"formation_energy_eV_per_atom": -3.117, "energy_above_hull_meV_per_atom": 19, "band_gap_eV": 4.08, "gap_is_direct": true, "least_direct_gap_eV": 4.08, "density_g_per_cm3": 4.07, "volume_Å3_per_atom": 11.71, "magnetic_order": "antiferromagnetic", "kind_of_order_is_decided_in_this_method": false, "net_moment_μB_per_formula_unit": 0.0, "dimensions_of_bonding": 3, "is_polar": false, "nearest_neighbours_Å": {"Mg–F": 1.98, "Zn–F": 2.03, "Mn–F": 2.15}, "neighbours": {"Mg": "6 F at 1.98 Å [MgF₆ octahedron, angles 85 to 94°]", "Zn": "6 F at 2.03 Å [ZnF₆ octahedron, angles 83 to 95°]", "Mn": "6 F at 2.15 Å [MnF₆ octahedron]", "F": "1 Mg at 1.98 Å, 1 Zn at 2.03 Å and 1 Mn at 2.15 Å"}, "shortest_distances_of_other_pairs_Å": {"Mg–Zn": 2.98, "Mg–Mn": 3.76, "Zn–Mn": 3.76}, "lowest_mixture_of_other_formulas": [{"formula": "MgF2", "space_group": "P4_2/mnm", "share_of_atoms": 0.333, "formation_energy_eV_per_atom": -3.849, "structure_is_from": "the Materials Project"}, {"formula": "MnF2", "space_group": "P4_2/mnm", "share_of_atoms": 0.333, "formation_energy_eV_per_atom": -2.953, "structure_is_from": "the Materials Project"}, {"formula": "ZnF2", "space_group": "P4_2/mnm", "share_of_atoms": 0.333, "formation_energy_eV_per_atom": -2.605, "structure_is_from": "the Materials Project"}], "energy_above_that_mixture_meV_per_atom": 19}, "structure": {"cell": {"a": 5.161, "c": 9.139}, "sites": [["Mg", "2c", "1/3", "2/3", 0.25], ["Zn", "2d", "2/3", "1/3", 0.25], ["Mn", "2b", 0, 0, 0], ["F", "12i", 0.0067, 0.3462, 0.1329]], "relaxed_in": "r²SCAN+U (U = 1.7 eV on Mn)", "before_relaxation": {"source": "a calculated one from the Alexandria database", "space_group": "P-31c", "cell": {"a": 5.244, "c": 9.285}, "sites": [["Mg", "2c", "1/3", "2/3", 0.25], ["Zn", "2d", "2/3", "1/3", 0.25], ["Mn", "2b", 0, 0, 0], ["F", "12i", 0.0079, 0.3456, 0.1331]]}}, "notes_on_the_results": {"notes": ["The lowest orders that were compared lie within 1 meV per magnetic atom of each other, so in this method the crystal would order only below about 10 K, if at all, unless other pairs of spins couple more strongly.", "The magnetic order is undecided, since the lowest states are too close to rank with confidence.", "The gap depends on the order: in r²SCAN+U and on the same k-points, another state, with a net moment of 5.0 μB per formula unit, has a gap that is 0.37 eV narrower.", "Occupations of the d shells' natural orbitals, out of 1 for each spin, with U = 1.7 eV on Mn: Mn, majority 1.00 × 3, 0.99 × 2 and minority 0.06 × 2, 0.02 × 3.", "The band gap is direct, at Γ."]}, "run_times": {"relaxation_and_ground_state": ["The learned potential PET-OMat, first guess at the structure, which DFT may not use (18 atoms): 9 s on 4 vCPUs (AMD EPYC).", "r²SCAN+U single point, 5 runs (18 atoms, spin-polarised): from 10 s (48 k-points, light settings) to 17 s (48 k-points) on 4 vCPUs (AMD EPYC), summing to 69 s.", "r²SCAN+U single point, 7 runs (spin-polarised): from 8 s (36 atoms, 24 k-points, light settings) to 26 s (72 atoms, 24 k-points, light settings) on 16 vCPUs (AMD EPYC), summing to 96 s.", "r²SCAN+U relaxation (18 atoms, 48 k-points, spin-polarised, 6 steps): 10 s on 16 vCPUs (AMD EPYC).", "r²SCAN+U single point with band energies, 2 runs (18 atoms, 196 k-points, spin-polarised): 13 s (bands at 15 k-points) and 18 s (bands at 72 k-points) on 16 vCPUs (AMD EPYC).", "Together these used 42 vCPU-minutes."]}}